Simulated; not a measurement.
{"formula": "YInSnCl6", "space_group": "P312", "property": "relaxed structure and formation energy", "method": {"name": "r²SCAN+rVV10", "program": "dft"}, "notes": ["A learned potential took the relaxation's first steps, and DFT finished it. No distortion of lower symmetry was looked for, except any that an order of spins or orbitals brings, so the crystal may be unstable against one.", "The values with spin–orbit coupling rest on a further run, with no atom moved. All the others leave it out.", "The hull is built from a list of measured and predicted phases of these elements, in the same method. Most of those were relaxed by a learned potential and then loosely by DFT, which in a few left the potential's cell as it was.", "In our tests the cohesive energies of 22 transition metals missed by 0.4 eV per atom on average, and a compound carries its elements' errors in proportion.", "Our list of phases has no other structure of this formula, so none was compared.", "The gap of a halide in r²SCAN+rVV10 is typically 25 to 35% too narrow, by our tests.", "With spin–orbit coupling a gap in r²SCAN+rVV10 is usually too narrow, so it needn't be nearer the real one than the gap without."], "structure": {"cell": {"a": 7.196, "c": 6.362}, "sites": [["Y", "1a", 0, 0, 0], ["In", "1d", "1/3", "2/3", 0.5], ["Sn", "1e", "2/3", "1/3", 0], ["Cl", "6l", 0.3137, 0.0258, 0.2375]], "relaxed_in": "r²SCAN+rVV10", "before_relaxation": {"source": "a calculated one from the Alexandria database", "space_group": "P312", "cell": {"a": 7.249, "c": 6.802}, "sites": [["Y", "1a", 0, 0, 0], ["In", "1d", "1/3", "2/3", 0.5], ["Sn", "1e", "2/3", "1/3", 0], ["Cl", "6l", 0.3126, 0.0215, 0.223]]}}, "values": {"formation_energy_eV_per_atom": -1.789, "energy_above_hull_meV_per_atom": 63, "cohesive_energy_eV_per_atom": 3.83, "band_gap_eV": 3.51, "gap_is_direct": true, "least_direct_gap_eV": 3.51, "density_g_per_cm3": 3.11, "volume_Å3_per_atom": 31.7, "magnetic_order": "none", "formation_energy_with_spin_orbit_eV_per_atom": -1.783, "band_gap_with_spin_orbit_eV": 3.35, "least_direct_gap_with_spin_orbit_eV": 3.46, "dimensions_of_bonding": 3, "is_polar": false, "nearest_neighbours_Å": {"Y–Cl": 2.64, "Sn–Cl": 2.83, "In–Cl": 3.14}, "neighbours": {"Y": "6 Cl at 2.64 Å [YCl₆ octahedron, angles 85 to 95°]", "In": "6 Cl at 3.14 Å [InCl₆ octahedron, angles 82 to 94°]", "Sn": "6 Cl at 2.83 Å [SnCl₆ octahedron, angles 78 to 95°]", "Cl": "1 Y at 2.64 Å, 1 Sn at 2.83 Å and 1 In at 3.14 Å"}, "lowest_mixture_of_other_formulas": [{"formula": "InCl3", "space_group": "C2/m", "share_of_atoms": 0.444, "formation_energy_eV_per_atom": -1.461, "structure_is_by_analogy": true}, {"formula": "YCl3", "space_group": "Cmcm", "share_of_atoms": 0.444, "formation_energy_eV_per_atom": -2.705, "structure_is_from": "our own calculations"}, {"formula": "Sn", "share_of_atoms": 0.111}], "energy_above_that_mixture_meV_per_atom": 63}, "notes_on_the_results": {"notes": ["Through its 6 Cl, Y shares edges with 3 Sn, and corners with 6 In. Through its 6 Cl, In shares corners with 6 Y and 6 Sn. Through its 6 Cl, Sn shares edges with 3 Y, and corners with 6 In.", "The formation energy is relative to hcp Y (ferromagnetic in r²SCAN+rVV10, unlike the real metal; the moments lower that metal by about 40 meV per Y atom), fcc In, grey Sn and Cl₂ molecules.", "The YCl₃ in the mixture lies 29 meV per atom below a measured form, which is in space group C2/m (COD 1528118).", "No moments survive from a start with parallel spins.", "The band gap is direct, at Γ. The conduction bands are as low at a point near k = (0.33, 0.33, 0.05), to within 0.01 eV. Here k is in the reciprocal axes of the conventional cell."], "on_the_method": {"known_error": "On compounds with a large volume per atom in our tests, it missed measured formation enthalpies by 0.06 eV per atom and volumes by 1.7% on average. Its competing phases and elements may have used any of our builds. Put on one zero, their energies agreed within 0.13 meV per atom in nine of ten, but about one magnetic run in fifty ended in another state."}}, "run_times": {"relaxation_and_ground_state": ["The learned potential PET-MAD, first guess at the structure, which DFT may not use (9 atoms): 12 s on 4 vCPUs (AMD EPYC).", "r²SCAN+rVV10 single point, 2 runs (9 atoms): 5 s (3×3×3 k-mesh) and 20 s (4×4×4 k-mesh, spin-polarised) on 4 vCPUs.", "r²SCAN+rVV10 relaxation, 2 runs (9 atoms, 4×4×4 k-mesh): 8 s (2 steps) and 14 s (7 steps) on 4 vCPUs (AMD EPYC).", "r²SCAN+rVV10 relaxation (9 atoms, 150 k-points, 2 steps): 6 s on 16 vCPUs (AMD EPYC).", "r²SCAN+rVV10 single point with band energies, 2 runs (9 atoms, 4×4×4 k-mesh): 12 s (bands at 48 k-points) and 13 s (bands at 9 k-points) on 4 vCPUs.", "r²SCAN+rVV10+SOC single point with band energies, 2 runs (9 atoms, 3×3×3 k-mesh): 10 s (with a search for the band edges over many further k-points) and 12 s (bands at 8 k-points) on 16 vCPUs (Intel Xeon).", "Together these used 13 vCPU-minutes."]}}